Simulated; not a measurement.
{"formula": "CuRh2S4", "space_group": "Fd-3m", "property": "sound speeds, the Debye temperature, and rough estimates of the thermal conductivity", "method": {"name": "Christoffel's equation for sound, starting from the crystal as relaxed in r²SCAN+rVV10", "program": "dft", "run_in": "r²SCAN+rVV10", "by_quantity": ["Debye temperature, longitudinal speed of sound, transverse speed of sound: r²SCAN+rVV10, from the elastic constants"], "in_general": "The elastic constants, from strained cells in the ground state's own method, give the speeds and the Debye temperature. Cahill's model gives the conductivity of a glass, and Slack's formula a rough one for the crystal, with no scattering calculated and the anharmonicity guessed from Poisson's ratio. In our test on 51 measured crystals, with r²SCAN's elastic constants, Slack's was typically off by a factor of 2.6, either way. The ground state's own program gives the stresses. Our own scripts fit the elastic constants to them, and apply the published formulas."}, "structure": {"origin_choice": 2, "cell": {"a": 9.767}, "sites": [["Cu", "8a", 0.125, 0.125, 0.125], ["Rh", "16d", 0.5, 0.5, 0.5], ["S", "32e", 0.2585, 0.2585, 0.2585]], "relaxed_in": "r²SCAN+rVV10", "starting_structure": "a measured one from the Crystallography Open Database"}, "values": {"longitudinal_sound_speed_of_a_polycrystal_in_km/s": 5.54, "shear_sound_speed_of_a_polycrystal_in_km/s": 2.52, "Debye_mean_of_the_sound_speeds_in_km/s": 2.84, "highest_sound_speed_in_any_direction_in_km/s": 5.73, "lowest_sound_speed_in_any_direction_in_km/s": 2.34, "acoustic_impedance_of_a_polycrystal_in_MRayl": 31.4, "Debye_temperature_from_the_elastic_constants_in_K": 331, "least_lattice_thermal_conductivity_at_300_K_by_Cahill's_model_in_W/(m_K)": 0.81, "lattice_thermal_conductivity_at_300_K_by_Slack's_formula_in_W/(m_K)": null}, "notes_on_the_results": {"notes": ["Sound, from the elastic constants by the DFT code's r²SCAN+rVV10: in a polycrystal 5.54 km/s lengthwise and 2.52 in shear, from a bulk modulus of 126 GPa, a shear modulus of 36.0 GPa and a density of 5.67 g/cm³. Its acoustic impedance is 31.4 MRayl.", "The three waves' speeds in km/s are 5.73, 2.34 and 2.34 along a. Over all directions they range from 2.34 to 5.73.", "Debye temperature: 331 K, from a mean speed of 2.84 km/s, which is over the single crystal's directions and weights the slowest waves most.", "Cahill's model gives 0.81 W/(m K) at 300 K for the conductivity that its lattice would have as a glass, which is roughly the least that it could have.", "In r²SCAN+rVV10 it is a metal, whose electrons carry and scatter heat, so Slack's estimate is left out."]}, "run_times": {"this_calculation": ["r²SCAN+rVV10 relaxation in a fixed cell for the elastic constants, 2 runs (14 atoms, 10×10×10 k-mesh): 77 s (4 steps) and 94 s (6 steps) on 16 vCPUs (AMD EPYC)."]}}